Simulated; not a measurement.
{"formula": "YCoC", "space_group": "P4_2/mmc", "property": "surface energy and work function", "of": {"face": "(1 0 1)", "terminations": ["Co, with Y at 0.80 Å beneath it as cut", "Y, with CoC2 at 0.80 Å beneath it as cut"]}, "method": {"name": "r²SCAN on a slab", "program": "dft", "known_error": "In our r²SCAN tests on four faces of Fe and Ni, work functions were 0.25 to 1.0 eV too low, and Fe's mean surface energy matched measurement; other magnets' are untested."}, "notes": ["The slab was started in the crystal's magnetic order, and no other was tried at the face.", "The surface stress is rough: in our test on one face of a metal, it went from 0.8 to 1.9 N/m with the mesh and the thickness.", "The moments are sizes, for each element's outermost atoms, however deep those lie. Each is within a sphere whose radius is about 0.4 of its atom's shortest bond, so a change in that bond at the face changes the value by that alone.", "The slab's two sides differ, so its energy and stress are their means, and any pair of numbers is in the order of the terminations.", "The slab is bare and stoichiometric. A learned potential (PET-OMat) chose its cut and starting positions, from which r²SCAN relaxed it, with its middle held. A reconstruction may have been missed, and no other thickness was tried.", "The remaining notes are on the crystal's structure and ground state.", "r²SCAN can give a metal moments that are too large, or that the real one lacks, and can choose the wrong order."], "structure": {"cell": {"a": 3.632, "c": 6.946}, "sites": [["Y", "2e", 0, 0, 0.25], ["Co", "2b", 0.5, 0.5, 0], ["C", "2c", 0, 0.5, 0]], "relaxed_in": "r²SCAN", "starting_structure": "a calculated one from the Materials Project", "slab": {"atoms": 48, "thickness_A": 12.9, "surface_cell": {"a": 7.26, "b": 8.64, "gamma": 65.1}}}, "values": {"mean_surface_energy_J_per_m2": 1.92, "work_function_eV": [2.91, 2.66], "mean_tensile_surface_stress_averaged_over_directions_N_per_m": 1.2, "outer_atoms_move_out_from_slab_middle_A": [{"Co": -0.47}, {"Y": -0.18}], "moment_within_spheres_of_topmost_atoms_μB": [{"Co": 1.57}, {"Co": 1.42}], "their_moment_within_spheres_in_the_crystal_μB": [{"Co": 1.34}, {"Co": 1.34}]}, "ground_state": {"method": "r²SCAN", "program": "dft", "energy_above_hull_meV_per_atom": 0, "magnetic_order": "antiferromagnetic"}, "notes_on_the_results": {"notes": ["The cut breaks 28.1 Y–Co (3.10 Å), 10.5 Y–Y (3.47 to 3.63 Å), 7.0 Y–C (2.51 Å) and 3.5 Co–C (1.82 Å) bonds per nm², for the two new faces together.", "Another cut of this face gives 1.86 J/m²."]}, "run_times": {"this_property": ["The learned potential PET-OMat, first guess at the structure, which DFT may not use (24 atoms): 10 s on 4 vCPUs (Intel Xeon).", "The learned potential PET-OMat, screening and relaxations of candidate slabs, 4 runs: from 74 s (at most 96 atoms, 1 face) to 6.0 min (at most 96 atoms, 7 faces) on 16 vCPUs (AMD EPYC), summing to 12 min.", "r²SCAN relaxation in a fixed cell, 6 runs (spin-polarised, cell with vacuum): from 86 s (48 atoms, 25 k-points, 5 steps) to 10 min (96 atoms, 15 k-points, 9 steps) on 16 vCPUs (AMD EPYC), summing to 25 min.", "r²SCAN single point, 10 runs (spin-polarised): from 2.1 min (24 atoms, 640 k-points) to 11 min (96 atoms, 35 k-points, cell with vacuum) on 16 vCPUs (AMD EPYC), summing to 48 min.", "Together these used 23 vCPU-hours.", "These runs were for 6 cuts of its faces together."]}}